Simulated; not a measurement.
{"formula": "VO3H", "space_group": "P2_1/m", "property": "spin–orbit splittings at the band edges", "method": {"name": "r²SCAN with spin–orbit coupling", "program": "dft", "known_error": "In our tests on 11 semiconductors with no atom heavier than tellurium, r²SCAN's split-off energies were typically 5% under the measured ones (in Carrier and Wei, arXiv:cond-mat/0403409), while its gaps are usually too narrow, and its spin splittings have had only one test against measurement (Sakano et al., arXiv:1205.3005)."}, "notes": ["The bands, and so the gap, were made self-consistent with spin–orbit coupling, with no atom moved.", "The crystal has an inversion, which with time reversal keeps every level twofold, so no band's spins are split.", "Coordinates of k are in the reciprocal axes of the conventional cell.", "The remaining notes are on the crystal's structure and ground state.", "In our tests on thirteen oxides of pentavalent V, the gap in r²SCAN was from 13% narrower than the measured one to 30% wider, and more often wider."], "caution": "The crystal's structure or ground state is in some doubt; see the notes after the results.", "values": {"r²SCAN_gap_without_the_coupling_eV": 2.3, "r²SCAN_gap_with_the_coupling_eV": 2.3, "valence_top_at": "Γ", "conduction_bottom_at": "zone-boundary point k = (0.5, 0, −0.5)", "valence_spin_splitting_meV": 0, "valence_spin_splitting_coefficient_α_eV_Å": 0, "conduction_spin_splitting_meV": 0, "conduction_spin_splitting_coefficient_α_eV_Å": 0}, "structure": {"cell": {"a": 4.9, "b": 8.516, "c": 8.118, "beta": 113.31}, "sites": [["V", "2e", 0.1327, 0.25, 0.0741], ["V", "4f", 0.2801, 0.5537, 0.8103], ["O", "2e", 0.6293, 0.25, 0.2637], ["O", "2e", 0.628, 0.25, 0.57], ["O", "2e", 0.7997, 0.25, 0.9305], ["O", "4f", 0.086, 0.1017, 0.2381], ["O", "4f", 0.3193, 0.0901, 1.001], ["O", "4f", 0.2924, 0.0555, 0.6535], ["H", "2e", 0.6246, 0.25, 0.4409], ["H", "4f", 0.5186, 0.1581, 0.5908]], "relaxed_in": "r²SCAN+rVV10", "starting_structure": "a calculated one from the Alexandria database"}, "ground_state": {"method": "r²SCAN+rVV10", "program": "dft", "energy_above_hull_meV_per_atom": 19, "magnetic_order": "none"}, "notes_on_the_results": {"notes": ["Without the coupling, neither edge is a threefold level that lies clear of the other bands, so no split-off energy is given.", "The remaining notes are on the crystal's structure and ground state.", "The crystal's relaxation moved far from the starting structure."]}, "run_times": {"this_property": ["r²SCAN single point (30 atoms, 36 k-points): 22 s on 4 vCPUs (Intel Xeon).", "r²SCAN single point (30 atoms, 144 k-points): 18 s on 16 vCPUs (Intel Xeon).", "r²SCAN single point with band energies, 2 runs (30 atoms, 36 k-points): 12 s (bands at 55 k-points) and 19 s (bands at 83 k-points) on 16 vCPUs (Intel Xeon).", "r²SCAN+SOC single point with band energies (30 atoms, 36 k-points, with a search for the band edges over many further k-points): 28 s on 16 vCPUs (Intel Xeon).", "Together these used 22 vCPU-minutes."]}}